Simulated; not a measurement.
{"subject": "Diffusion of one Al adatom on Si(100)-(2×1), with one OH and one H on each dimer, and every OH on the same side of the row", "series": ["Adatoms on Si(100)-(2×1), with one OH and one H on each dimer, and every OH on the same side of the row, in which the adatom changes"], "substrate": "The cell has H₂₄O₄Si₅₆ and one adatom, in 10.87 × 10.87 Å at 90°, and is 26.5 Å high. The slab was cut from the bulk crystal, with 7 atomic layers and an H-capped back. The lowest 2 layers and their H are held. The best arrangements from annealing with the learned potential PET-MAD-S were at most 0.01 eV lower in DFT. Its lattice constants are r²SCAN+rVV10's. The clean slab was relaxed in each semilocal method, also from one random shake, which found nothing lower by over 0.02 eV.", "method": {"r²SCAN+rVV10": "Plane-wave PAW in the DFT code, with a cutoff of 570 eV (the middle of a smooth one), 2 × 2 k-points shifted off Γ, Gaussian smearing of 0.01 eV extrapolated to zero, and a dipole correction. Spin is collinear, with a free moment. Each site and saddle is converged to 0.03 eV/Å on DFT's own forces, and each saddle's DFT curvature along its path is negative or nearly zero, unless a doubt says otherwise. Forces had an SCF tolerance of 1e-6 eV an atom, which is looser than the default. Each energy had the default, and the program's search for lower electronic states.", "rev-vdW-DF2": "Converged in the same way in the same cell, with a cutoff of 510 eV. r²SCAN+rVV10's points didn't give its barriers, so it had a search of its own, from those paths.", "PBEsol": "Converged in the same way in the same cell, with a cutoff of 510 eV. r²SCAN+rVV10's points didn't give its barriers, so it had a search of its own, from those paths.", "HSE06+D3(BJ)": "Single points on r²SCAN+rVV10's structures, at 510 eV, with the search for lower electronic states. D3 has its published weights, under which its coefficients can jump along a path, so the barriers are HSE06's without it. Only each route's highest saddle was repeated.", "search": "The learned potential PET-MAD-S v1.6.0, corrected to this case's 300 r²SCAN+rVV10 points, proposed the structures. From 25 unlike places it found 7 sites and traced 52 paths between sites. Exchange with the surface's atoms isn't covered. Every energy here is DFT's, but which sites a saddle joins, and the stability of each point in other directions, rest on that corrected potential. Two uncorrected potentials also relaxed starts on and between the surface's caps. DFT tried 3 proposals of theirs, which gave no site under the lowest until then. One more round let routes stop at minima beneath the surface that lie above the lowest site, and gave no clearly lower route on the corrected potential.", "left_out": "The energies have no zero-point or thermal part, and no spin–orbit coupling. The cell is neutral, and the surface has no defects but those named."}, "known_errors": ["Against 87 measured barriers on flat faces, mostly of metals, r²SCAN+rVV10's median error is 26% (0.08 eV), more often too high than too low, which misses our mark of 20%. Between cases that share an adatom or a substrate and differ by over 0.1 eV, it has the right order in 169 of 186 pairs, with a mean error of 47% of the mean difference. The measurements have errors too, and those of different laboratories sometimes differ severalfold. Only 9 of them aren't on metals (Ge(001), Si(001), TiO2(110), graphene), and there the median error is 31% (0.09 eV), or 26% in PBEsol.", "Against 26 measured adsorption energies of metal atoms, nearly all on metals, r²SCAN+rVV10's median error is 26% (0.53 eV; always guessing the measured median gives 15%), and it binds too strongly in 21. That misses our mark of 10%.", "A harder search from other starts, begun on another potential, was made for 19 random cases of this sort (4 slower ones, on the less symmetric faces above all, had not ended, and may do worse). It changed 1 of 18 barriers by over 0.03 eV (+0.12 eV), and 3 more had a value in only one of the searches. Rearranged structures are only met by chance, and it met one over 0.1 eV below the usual search's lowest in 4 of those cases. In one its lowest site was 0.1 eV (3%) lower.", "Thicker or wider slabs of this sort weren't tried with an adatom."], "meanings": "An adsorption energy is from the clean slab and the free atom, and is negative where the atom binds. A barrier for hopping is the highest saddle on the lowest route that was found from the adatom's lowest site to a copy of it, less that site's energy. A structure counts as rearranged, and not as a site, if an atom of the slab has left its place, or if the adatom lies over 2 Å below where it would touch the slab from above (by covalent radii). The capping O isn't counted in that height, so a site may lie between the caps or under them. At a site no such O has come off the slab. Hydrogen isn't counted in that height, and at a site the hydrogens may have turned, and one may have left its atom, by up to 4.2 Å.", "doubts": ["Some of these results are doubtful; see the notes after them."], "energies_eV": {"barrier for hopping, in the easiest direction": {"r²SCAN+rVV10": 0.622, "rev-vdW-DF2": 0.56, "PBEsol": 0.412, "HSE06": 0.576}, "barrier for hopping, in any other direction": {"r²SCAN+rVV10": 0.784, "rev-vdW-DF2": 0.799, "PBEsol": 0.826, "HSE06": 0.67}, "adsorption energy at the search's lowest site, which is only metastable": {"r²SCAN+rVV10": -1.789, "rev-vdW-DF2": -1.796, "PBEsol": -2.206, "HSE06+D3(BJ)": -1.819}, "adsorption energy in a structure with a surface bond to H opened": {"r²SCAN+rVV10": -3.409, "rev-vdW-DF2": -3.119, "PBEsol": -3.434}}, "agreement_between_methods": ["The barrier for hopping spans 0.210 eV among these 4 methods, or 39% of their mean size.", "The adsorption energy spans 0.417 eV among these 4 methods, or 22% of their mean size.", "The adsorption energy in a structure with a surface bond to H opened spans 0.315 eV among these 3 methods, or 9% of their mean size.", "They agree on the sign of each energy that more than one of them gives."], "rates_per_second": {"about": "At 25, 100, 250 and 400 °C, for crossing one copy of that saddle from the site that its barrier counts from, by transition-state theory with no tunnelling or recrossing. Every method takes r²SCAN+rVV10's prefactors, which treat the adatom alone, on a held slab, as a quantum harmonic oscillator. The prefactors haven't been checked against measurements, and an error of 0.1 eV in a barrier changes a rate 49-fold at 25 °C and 5.6-fold at 400 °C.", "hopping, in the easiest direction": {"prefactor": "8.6e12, 8.4e12, 8.2e12, 8.2e12 (from vibrations of 3.7, 6.9 and 6.9 THz at the site, and 3.2 and 6.8 THz across the saddle)", "r²SCAN+rVV10": "2.6e2, 3.3e4, 8.4e6, 1.8e8", "rev-vdW-DF2": "2.9e3, 2.3e5, 3.3e7, 5.3e8", "PBEsol": "9.3e5, 2.3e7, 8.9e8, 6.7e9", "HSE06": "1.6e3, 1.4e5, 2.3e7, 4.0e8", "fastest_over_slowest": "3.5e3, 6.9e2, 1.1e2, 37"}, "hopping, in any other direction": {"prefactor": "1.2e13, 1.2e13, 1.2e13, 1.2e13 (from vibrations of 3.7, 6.9 and 6.9 THz at the site, and 3.5 and 4.4 THz across the saddle)", "r²SCAN+rVV10": "6.9e-1, 3.1e2, 3.3e5, 1.6e7", "rev-vdW-DF2": "3.9e-1, 1.9e2, 2.4e5, 1.2e7", "PBEsol": "1.4e-1, 8.4e1, 1.3e5, 7.6e6", "HSE06": "5.9e1, 1.1e4, 4.1e6, 1.1e8", "fastest_over_slowest": "4.3e2, 1.3e2, 32, 15"}}, "routes_in_r²SCAN+rVV10": {"barrier for hopping, in the easiest direction": "The route runs along the dimer rows. On the corrected potential the route has 3 moves, of 0.1, 3.8 and 0.0 Å, and advances by (-2.7, -2.7) Å. A move of under 0.3 Å is the surface's own rearrangement, such as a dimer's flip.", "barrier for hopping, in any other direction": "The route runs across the dimer rows. On the corrected potential the route has 5 moves, of 2.4, 0.1, 1.2, 5.1 and 0.1 Å, and advances by (5.4, -5.4) Å. A move of under 0.3 Å is the surface's own rearrangement, such as a dimer's flip."}, "sites_and_saddles_in_r²SCAN+rVV10": {"lowest site": {"nearest_neighbours_A": "2 O at 2.01, 1 H at 2.66, 1 H at 2.68, 1 Si at 2.84", "height_over_the_clean_slab's_outermost_atom_A": -0.8, "most_displaced_atom_of_the_slab_but_any_H_that_keeps_its_bond": "O, by 0.48 Å", "adatom's_Bader_charge_e": 1.05, "adatom's_Hirshfeld_moment_muB": 0.0, "atoms_around_the_adatom_A": "Al 0.00 0.00 0.00; O 1.99 0.18 0.20; O -0.21 -1.99 0.19; H -0.88 -2.39 0.76; H 2.43 0.75 0.84; Si 0.89 -0.87 -2.56; Si 0.03 -2.73 -1.39; Si 2.74 -0.02 -1.39; H -3.42 0.68 0.19; H -0.66 3.44 0.17; Si -1.95 1.97 -2.41; Si -0.56 0.58 -3.74; Si -3.76 1.07 -1.22; Si -1.04 3.78 -1.24"}, "saddle of the hop in the easiest direction": {"energy_over_the_lowest_site_eV": 0.622, "nearest_neighbours_A": "1 O at 2.06, 1 H at 2.58, 1 Si at 2.61, 1 H at 2.85, 1 Si at 2.96, 1 Si at 3.05", "height_over_the_clean_slab's_outermost_atom_A": -1.77, "most_displaced_atom_of_the_slab_but_any_H_that_keeps_its_bond": "O, by 0.42 Å", "adatom's_Bader_charge_e": 0.9, "adatom's_Hirshfeld_moment_muB": 0.0, "adatom's_rough_share_of_the_motion_along_the_path": 0.82, "atoms_around_the_adatom_A": "Al 0.00 0.00 0.00; O 1.22 -1.21 1.13; H 0.72 -1.93 1.55; Si 1.92 -1.71 -0.43; H -1.71 1.96 1.17; Si 0.01 -2.50 -1.58; Si -2.01 2.27 -0.26; Si 2.73 0.27 -1.44; Si -2.86 0.41 -1.45; Si -1.44 -1.02 -2.75; Si 1.27 1.68 -2.70; Si -0.17 3.12 -1.45; O -1.18 -3.57 1.22; Si -0.07 0.33 -4.12"}, "saddle of the hop in another direction": {"energy_over_the_lowest_site_eV": 0.784, "nearest_neighbours_A": "2 H at 2.24, 1 Si at 2.81, 1 Si at 2.82, 1 Si at 3.00", "height_over_the_clean_slab's_outermost_atom_A": -0.14, "most_displaced_atom_of_the_slab_but_any_H_that_keeps_its_bond": "O, by 0.21 Å", "adatom's_Bader_charge_e": 0.47, "adatom's_Hirshfeld_moment_muB": 0.34, "cell's_moment_muB": 1.0, "highest_filled_and_lowest_empty_level_at_the_sampled_k_points_from_the_vacuum_eV": {"r²SCAN+rVV10": [-3.8, -3.57], "HSE06+D3(BJ)": [-3.81, -3.4]}, "adatom's_rough_share_of_the_motion_along_the_path": 0.88, "atoms_around_the_adatom_A": "Al 0.00 0.00 0.00; H -1.38 -1.67 -0.56; H 1.65 1.41 -0.54; Si -1.70 -1.11 -1.94; Si 1.12 1.72 -1.93; Si 0.21 -0.20 -2.99; H -3.34 1.33 0.26; Si -3.38 0.60 -1.87; Si -0.61 3.40 -1.86; O -1.01 3.87 -0.32; O -3.95 0.88 -0.33"}, "other site 1": {"energy_over_the_lowest_site_eV": 0.026, "nearest_neighbours_A": "1 O at 2.00, 1 O at 2.01, 1 H at 2.63, 1 H at 2.65, 1 Si at 2.83", "height_over_the_clean_slab's_outermost_atom_A": -0.84, "most_displaced_atom_of_the_slab_but_any_H_that_keeps_its_bond": "O, by 0.52 Å", "adatom's_Bader_charge_e": 1.06, "adatom's_Hirshfeld_moment_muB": 0.0, "atoms_around_the_adatom_A": "Al 0.00 0.00 0.00; O 1.98 0.18 0.23; O -0.22 -1.99 0.23; H -0.92 -2.34 0.79; H 2.38 0.85 0.81; Si 0.88 -0.92 -2.52; Si 2.73 -0.06 -1.36; Si 0.02 -2.76 -1.35; H -0.68 3.39 0.21; H -3.43 0.63 0.22; Si -1.97 1.91 -2.37; Si -0.57 0.52 -3.71; Si -1.05 3.72 -1.21; Si -3.78 1.02 -1.18"}, "other site 2": {"energy_over_the_lowest_site_eV": 0.026, "nearest_neighbours_A": "1 O at 2.00, 1 O at 2.01, 1 H at 2.63, 1 H at 2.65, 1 Si at 2.83", "height_over_the_clean_slab's_outermost_atom_A": -0.84, "most_displaced_atom_of_the_slab_but_any_H_that_keeps_its_bond": "O, by 0.49 Å", "adatom's_Bader_charge_e": 1.06, "adatom's_Hirshfeld_moment_muB": 0.0, "atoms_around_the_adatom_A": "Al 0.00 0.00 0.00; O -0.18 -1.98 0.23; O 1.99 0.22 0.23; H 2.33 0.93 0.79; H -0.85 -2.38 0.81; Si 0.93 -0.88 -2.52; Si 0.06 -2.73 -1.35; Si 2.76 -0.01 -1.35; H -3.39 0.69 0.22; H -0.63 3.44 0.22; Si -1.90 1.97 -2.37; Si -0.52 0.57 -3.71; Si -3.71 1.05 -1.20; Si -1.02 3.79 -1.18"}, "structure with a surface bond to H opened": {"found": "Apart from the search, by a relaxation that began with the atom inside such a bond. Here one O–H bond has gone from 0.96 to 2.85 Å, with that H 1.58 Å from the adatom. Any other method relaxed this structure.", "nearest_neighbours_A": "1 H at 1.58, 1 O at 1.75, 1 O at 1.91", "height_over_the_clean_slab's_outermost_atom_A": -0.6, "most_displaced_atom_of_the_slab_but_any_H_that_keeps_its_bond": "H, by 2.45 Å, with its neighbours 1 Al at 1.58 Å", "adatom's_Hirshfeld_moment_muB": 0.27, "atoms_around_the_adatom_A": "Al 0.00 0.00 0.00; H -0.63 0.93 1.11; O -0.33 -1.71 0.09; O 1.85 0.45 0.03; H 2.30 0.96 0.72; Si -0.10 -2.43 -1.38; Si 0.73 -0.62 -2.68; Si 2.61 0.23 -1.56; H -3.50 0.93 -0.01; H -0.78 3.67 -0.01; Si -2.05 2.21 -2.62; Si -0.65 0.82 -3.94"}}, "in_the_other_searches": {"rev-vdW-DF2": {"lowest site": {"nearest_neighbours_A": "1 O at 2.05, 1 O at 2.06, 1 H at 2.72, 1 H at 2.73, 1 Si at 2.95", "size_of_the_adatom's_moment_muB": 0.0}, "saddle of the easiest hop": {"nearest_neighbours_A": "1 O at 2.08, 1 H at 2.59, 1 Si at 2.68, 1 H at 2.77, 1 Si at 3.05, 1 Si at 3.06", "size_of_the_adatom's_moment_muB": 0.0}}, "PBEsol": {"lowest site": {"nearest_neighbours_A": "2 O at 2.04, 1 H at 2.70, 1 H at 2.72, 1 Si at 2.78", "size_of_the_adatom's_moment_muB": 0.0}, "saddle of the easiest hop": {"nearest_neighbours_A": "1 O at 2.18, 1 H at 2.64, 1 Si at 2.72, 1 H at 2.75, 1 Si at 2.76, 1 Si at 2.97, 1 Si at 3.04, 1 Si at 3.14", "size_of_the_adatom's_moment_muB": 0.0}}}, "clean_surface": {"band_edges_on_a_Γ_centred_2x2_mesh_from_the_vacuum_eV": {"r²SCAN+rVV10": [-4.86, -3.55], "HSE06+D3(BJ)": [-5.15, -3.41]}, "the_same_at_the_k_points_of_the_adatom's_runs,_which_can_miss_the_edges": {"r²SCAN+rVV10": [-4.92, -3.38], "HSE06+D3(BJ)": [-5.21, -3.23]}}, "free_atom": {"moment_muB": {"r²SCAN+rVV10": 1.0, "rev-vdW-DF2": 1.0, "PBEsol": 1.0, "HSE06+D3(BJ)": 1.0}}, "notes_on_the_results": {"doubts": ["The search's lowest site opens no bond of the surface's caps. A separate start, with the atom inside one of the surface's bonds to H, ended with one O–H bond open, 1.62 eV lower in r²SCAN+rVV10. So any barriers are those of a metastable adatom, and the barrier to that reaction wasn't calculated.", "The search in PBEsol ended with a site or path that DFT hadn't converged and that might change a barrier.", "The search in PBEsol stopped at its limit of paths or time, with rival routes untraced, so a barrier may be too high, and the direction that is called the easiest is only the easiest that was found.", "The separate search in PBEsol gave a lower barrier for hopping in the easiest direction. Its saddle isn't quite r²SCAN+rVV10's, so the difference may be a missed path's, and not the functional's.", "In r²SCAN+rVV10 the lowest site, saddle of the hop in the easiest direction, other site 1 and other site 2 have partly filled or nearly touching levels, so the energy and moment there may depend on the cell and the k-mesh, and no polaron was sought.", "In HSE06+D3(BJ) the lowest site and saddle of the hop in the easiest direction have partly filled or nearly touching levels, so the energy and moment there may depend on the cell and the k-mesh, and no polaron was sought."]}, "run_times": ["r²SCAN+rVV10 relaxation of a clean slab (84 atoms): 84 s on 16 vCPUs (AMD EPYC).", "search for sites and paths on the learned potential PET-MAD-S v1.6.0 (85 atoms): 1,418 s on 8 vCPUs (Intel Xeon).", "r²SCAN+rVV10 single points that steer the search in the DFT code, 93 runs (85 atoms): 29 to 278 s each on 16 vCPUs (AMD EPYC, AMD EPYC 9755, Intel Xeon, Intel Xeon 6975P-C, Intel Xeon Platinum 8259CL).", "search for sites and paths on the learned potential PET-MAD-S v1.6.0, corrected to the DFT points so far, 12 runs (85 atoms): 646 to 4,470 s each on 16 vCPUs (AMD EPYC, Intel Xeon).", "r²SCAN+rVV10 points that settle a minimum, and its search for lower states, in the DFT code, 7 runs (85 atoms): 182 to 1,868 s each on 16 vCPUs (AMD EPYC, Intel Xeon, Intel Xeon 6975P-C).", "r²SCAN+rVV10 points that settle a saddle, and its search for lower states, in the DFT code, 20 runs (85 atoms): 216 to 3,351 s each on 16 vCPUs (AMD EPYC, AMD EPYC 9755, Intel Xeon, Intel Xeon 6975P-C).", "search for sites between the caps, on the learned potential PET-MAD-S v1.6.0 (85 atoms): 143 s on 16 vCPUs (Intel Xeon).", "search for sites between the caps, on the learned potential PET-OMat-S v1.0.0 (85 atoms): 184 s on 16 vCPUs (AMD EPYC).", "r²SCAN+rVV10 single point of a clean slab, with the search for lower states, in the DFT code (84 atoms): 50 s on 16 vCPUs (AMD EPYC).", "r²SCAN+rVV10 states of a free atom in the DFT code (1 atoms): 332 s on 8 vCPUs (AMD EPYC).", "r²SCAN+rVV10 single point of a clean slab, for its band edges, in the DFT code (84 atoms): 11 s on one H200.", "rev-vdW-DF2 relaxation of a clean slab, 2 runs (84 atoms): 27 to 84 s each on 16 vCPUs (AMD EPYC).", "rev-vdW-DF2 points that settle a minimum, and its search for lower states, in the DFT code (85 atoms): 83 s on one H100.", "PBEsol relaxation of a clean slab, 2 runs (84 atoms): 25 to 59 s each on 16 vCPUs (AMD EPYC, Intel Xeon).", "PBEsol points that settle a minimum, and its search for lower states, in the DFT code (85 atoms): 58 s on one H100.", "r²SCAN+rVV10 single points for the adatom's vibrations in the DFT code, 3 runs (85 atoms): 65 to 403 s each on 16 vCPUs (AMD EPYC, Intel Xeon).", "rev-vdW-DF2 single point of a clean slab, with the search for lower states, in the DFT code (84 atoms): 55 s on 16 vCPUs (AMD EPYC).", "rev-vdW-DF2 states of a free atom in the DFT code (1 atoms): 164 s on 8 vCPUs (AMD EPYC).", "rev-vdW-DF2 points that settle a saddle, and its search for lower states, in the DFT code, 10 runs (85 atoms): 128 to 981 s each on 16 vCPUs (AMD EPYC, AMD EPYC 9755, Intel Xeon, Intel Xeon 6975P-C).", "rev-vdW-DF2 points that settle a minimum, and its search for lower states, in the DFT code, 5 runs (85 atoms): 177 to 839 s each on 16 vCPUs (AMD EPYC, AMD EPYC 9755, Intel Xeon).", "search for sites and paths on the learned potential PET-OMat-S v1.0.0, corrected to the DFT points so far, 8 runs (85 atoms): 468 to 2,613 s each on 16 vCPUs (AMD EPYC, Intel Xeon).", "rev-vdW-DF2 single points that steer the search in the DFT code, 59 runs (85 atoms): 31 to 293 s each on 16 vCPUs (AMD EPYC, AMD EPYC 9755, Intel Xeon, Intel Xeon 6975P-C, Intel Xeon Platinum 8259CL, Intel Xeon Platinum 8375C, Intel Xeon Platinum 8488C).", "PBEsol single point of a clean slab, with the search for lower states, in the DFT code (84 atoms): 62 s on 16 vCPUs (AMD EPYC).", "PBEsol states of a free atom in the DFT code (1 atoms): 78 s on 8 vCPUs (AMD EPYC).", "PBEsol points that settle a saddle, and its search for lower states, in the DFT code, 22 runs (85 atoms): 82 to 738 s each on 16 vCPUs (AMD EPYC, AMD EPYC 9755, Intel Xeon, Intel Xeon 6975P-C, Intel Xeon Platinum 8488C).", "PBEsol points that settle a minimum, and its search for lower states, in the DFT code, 6 runs (85 atoms): 98 to 1,131 s each on 16 vCPUs (AMD EPYC 9755, Intel Xeon, Intel Xeon 6975P-C).", "search for sites and paths on the learned potential PET-OMAD-S v1.0.0, corrected to the DFT points so far, 19 runs (85 atoms): 938 to 6,353 s each on 16 vCPUs (AMD EPYC, Intel Xeon).", "PBEsol single points that steer the search in the DFT code, 104 runs (85 atoms): 18 to 102 s each on 16 vCPUs (AMD EPYC, AMD EPYC 9755, Intel Xeon, Intel Xeon 6975P-C, Intel Xeon Platinum 8259CL, Intel Xeon Platinum 8375C, Intel Xeon Platinum 8488C).", "PBEsol single points that steer the search in the DFT code, 31 runs (85 atoms): 9 to 21 s each on one H100.", "PBEsol points that settle a saddle, and its search for lower states, in the DFT code, 12 runs (85 atoms): 29 to 104 s each on one H100.", "HSE06+D3(BJ) single point of a clean slab, with the search for lower states, in the DFT code (84 atoms): 31 s on one H100.", "HSE06+D3(BJ) states of a free atom in the DFT code (1 atoms): 80 s on 8 vCPUs (AMD EPYC).", "HSE06+D3(BJ) single point of a clean slab, for its band edges, in the DFT code (84 atoms): 13 s on one H100.", "HSE06+D3(BJ) single points, with the search for lower states, in the DFT code (85 atoms): 1,301 s on 32 vCPUs (AMD EPYC)."]}